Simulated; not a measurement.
{"formula": "Sc6FeCo", "space_group": "I4/mmm", "property": "Bader charges", "method": {"name": "r²SCAN, with Bader's analysis of the density", "program": "our DFT code", "known_error": "In our tests on over 100 crystals, our DFT code's and VASP's mean charges of an element differed by 0.01 e in the median, and by about 0.3 e at most, in perchlorates, where our DFT code's match a calculation with all the electrons."}, "notes": ["Sites are numbered by element in the order of the structure's list, and are given only where an element's atoms differ by 0.05 e or more.", "A Bader charge is not an oxidation state: in a salt it's usually smaller, and in an alloy it also counts how the atoms share the space.", "Our own script averages the atoms' charges, and gives any maximum of the density on a bond between two like atoms of a non-metal or metalloid to those atoms.", "Electrons between the atoms, as in an electride, count as an atom's unless the density has a maximum there.", "The remaining notes are on the crystal's structure and ground state.", "r²SCAN puts the magnetic metals Cr, Fe and Co too low in energy beside many of their compounds, so one that has been made can seem unstable, most of all where that element is among its competing phases.", "r²SCAN can give a metal moments that are too large, or that the real one lacks, and can choose the wrong order."], "values": {"mean_charges_e": {"Sc": 0.72, "Fe": -2.2, "Co": -2.14}, "charges_of_unlike_sites_e": {"Sc1": -0.1, "Sc2": 1.14}, "mean_basin_volumes_Å3": {"Sc": 18.4, "Fe": 27.2, "Co": 26.7}}, "structure": {"cell": {"a": 4.57, "c": 15.751}, "sites": [["Sc", "4e", 0, 0, 0.2483], ["Sc", "8g", 0, 0.5, 0.0943], ["Fe", "2a", 0, 0, 0], ["Co", "2b", 0, 0, 0.5]], "relaxed_in": "r²SCAN", "starting_structure": "a calculated one from the Alexandria database"}, "ground_state": {"method": "r²SCAN", "program": "our DFT code", "energy_above_hull_meV_per_atom": 69, "magnetic_order": "ferromagnetic"}, "run_times": {"this_property": ["Our DFT code, r²SCAN single point with Bader charges (8 atoms, 512 k-points, spin-polarised): 92 s on 4 vCPUs (Intel Xeon)."]}}